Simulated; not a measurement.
{"formula": "Sr2MnGe2OS6", "space_group": "P-42_1m", "property": "altermagnetism and spin splitting", "method": {"name": "r²SCAN", "program": "dft", "known_error": "Its classing of a given order agreed with a second analysis for all 137 antiferromagnets in our tests, and r²SCAN overstated the largest splitting by 40% in the one metal that we set against photoemission (Yang et al., arXiv:2405.12575)."}, "notes": ["The search can miss an order that alternates from cell to cell, which would be no altermagnet. In our tests on 166 altermagnets that such a search had put below all other sorts of order, a missed one cut that lead by over 25% in a quarter of them, and lay below the altermagnet in two.", "The remaining notes are on the crystal's structure and ground state.", "r²SCAN can choose the wrong magnetic order, or give one to a crystal that really has none."], "caution": "The crystal's structure or ground state is in some doubt; see the notes after the results.", "values": {"is_altermagnet": true, "largest_spin_moment_within_a_sphere_μB": 4.18, "wave_type": "g", "mean_splitting_in_the_top_1_eV_of_filled_states_eV": null, "mean_splitting_in_the_bottom_1_eV_of_empty_states_eV": null, "largest_splitting_in_those_filled_states_eV": 0.056, "is_clearly_below_other_sorts_of_order": true, "best_other_order_less_best_altermagnet_meV_per_magnetic_atom": 0.7}, "structure": {"cell": {"a": 9.543, "c": 6.215}, "sites": [["Sr", "4e", 0.1577, 0.6577, 0.4956], ["Mn", "2a", 0, 0, 0], ["Ge", "4e", 0.3748, 0.8748, 0.0851], ["O", "2c", 0, 0.5, 0.7969], ["S", "4e", 0.3662, 0.8662, 0.7391], ["S", "8f", 0.062, 0.1795, 0.7483]], "relaxed_in": "r²SCAN", "starting_structure": "a measured one from the Crystallography Open Database"}, "ground_state": {"method": "r²SCAN", "program": "dft", "energy_above_hull_meV_per_atom": 0, "magnetic_order": "antiferromagnetic"}, "notes_on_the_results": {"notes": ["In the calculated order, spins are parallel out to 6.21 Å, and opposed in all of the Mn–Mn pairs at 6.75 Å and in all at 9.17 Å. The real crystal's pattern can be another.", "It is an altermagnet, of g-wave type. No translation or inversion takes one spin's atoms to the other's, but a twofold screw rotation does. So the two spins' bands are split, with a sign that changes across four surfaces through Γ. Of the orders that were searched, the best that isn't an altermagnet lies 0.7 meV per Mn higher. That compares the best order of each sort on the structure and k-points of the search's rougher runs, and so leaves out what each gains by relaxing. Some planes of its magnetic atoms lie 6.7 Å apart, and with the spins reversed in every other period across those it would be no altermagnet. With no atom moved, that order lies 5.5 meV per Mn higher. The energy that is given for the best other order counts that one too.", "The splittings leave out spin–orbit coupling, and are between each band and the same band of the other spin at its k-point. The largest splitting found in the top 1 eV of the filled states is 0.056 eV, between −0.89 and −0.83 eV from the valence top, at a point near k = (0.33, 0.17, 0.1). Bands are paired in order of energy, which understates a splitting where they cross. Here k is in the reciprocal axes of the conventional cell.", "The mean splittings come out as nearly zero, and aren't given as values, since their k-mesh probably lies wholly on the surfaces where the splitting vanishes.", "The remaining notes are on the crystal's structure and ground state.", "Without a U, the gap in r²SCAN of a compound with moments on an open d shell can be several times too narrow."]}, "run_times": {"this_property": ["r²SCAN single point (24 atoms, 16 k-points, spin-polarised): 24 s on 4 vCPUs (AMD EPYC).", "r²SCAN single point (48 atoms, 8 k-points, spin-polarised): 17 s on 16 vCPUs (AMD EPYC).", "Together these used 6.1 vCPU-minutes."]}}